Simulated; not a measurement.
{"title": "A matched pair for the selective deposition of Co: CoCp(CO)₂, with no inhibitor, on oxidised Ru and on SiO₂", "precursor": "CoCp(CO)₂ [dicarbonyl(cyclopentadienyl)cobalt]", "co-reactant": "H₂ [hydrogen]", "series": ["Selective deposition: CoCp(CO)₂ [dicarbonyl(cyclopentadienyl)cobalt], with no inhibitor, on two surfaces. The first is each member in turn, and the second is amorphous SiO₂ with 4.1 OH per nm²", "Selective deposition: each precursor, with no inhibitor, on two surfaces. The first is a disordered RuO₂ layer on Ru(0001), with 3.8 OH per nm² (a model of ruthenium's native oxide), and the second is amorphous SiO₂ with 4.1 OH per nm²"], "method": "Plane-wave PAW DFT, on periodic slabs. Learned potentials quenched any glass and proposed the poses and paths, and r²SCAN+rVV10 refined the lowest, so it gives the structures, bond lengths and charges. The other functionals' energies are single points on those structures, with hybrids only where the slab has a gap. A lower pose or path may exist, and only a few sorts of first reaction were searched.", "known_errors": "Such calculations failed our test of whether they predict a measured selectivity. A kinetic rule, which we fixed beforehand, turned their energies into a call of growth on one surface, on the other, or with no selectivity. It was right for 22 of 50 published cases (44%), where always saying “no selectivity” is right for 25. Of the 25 selective cases it got 6 and had 3 backwards, and it called 9 of the other 25 selective. Where all the functionals agreed it was right for 19 of 38. On 24 further cases it got 11, as does that same guess. This tests the slabs, the energies and that rule together, and says nothing of any one energy's accuracy. The simpler comparisons of rates that are given here weren't tested themselves, and neither they nor the methods' agreement should be read as a forecast of whether or where a film grows. Each surface is one small, ideal patch, which is taken to stay as it is. A rate is that of the most reactive site that was found, however scarce, so a face with few such sites can seem as reactive as one with many. Steps, grain boundaries, dirt, later reactions, the precursor's decomposition in the gas and the growth of nuclei are left out, so a ratio of first steps' rates isn't a film's selectivity. This method's transition states missed our check against measurements: r²SCAN+rVV10 put 18 of 19, mostly of small molecules on silicon and metals, lower against the gas than experiments do, and was off by 0.38 eV on average (76% of their mean size, or 3.7 decades in a rate at 250 °C), and rev-vdW-DF2 by 0.30 eV (59%). A second check judged r²SCAN+rVV10's mean errors by pass marks that we fixed beforehand. Its measurements are mostly of small molecules, and its desorptions mostly of weakly bound ones, near 200 K. The 55 free-energy barriers to desorption from metals were 22% off, mostly too high, which passes, but is no better than guessing one value for all (rev-vdW-DF2 was 30% off, mostly too low, and misses). Without Au and Ag r²SCAN+rVV10's error is 32%, which would miss. The 31 on bare oxides and graphite were 18% off, which passes (rev-vdW-DF2 was 29% off, and misses). The 20 prefactors of desorption were 1.5 decades off, mostly too high, which only just passes, but is no better than guessing one value for all. The 16 free-energy barriers to a first reaction on metals were 26% off, mostly too low, which misses (rev-vdW-DF2 was 26% off, mostly too low, and misses). The 14 free-energy barriers to a layer's decomposition on metals were 51% off, mostly too high, which misses, and is no better than guessing one value for all (rev-vdW-DF2 was 50% off, and misses). The worst was four times too high, in a perfect layer that left its fragments no free site, and 3 more layers gave no value. The 10 chances that a precursor reacts at a collision were 4.2 decades off, too high in 8, which misses, and is no better than guessing one value for all (rev-vdW-DF2 was 4.0 decades off, too high in 8, and misses). About half of those references are our estimates from the dose that saturates a face, whereas the calculation is for its best site. The 12 chances that H₂ or CH₄ reacts at a collision with a metal were 1.6 decades off, too high in 12, which passes (rev-vdW-DF2 was 1.0 decades off, too high in 10, and passes). The 43 full layers' densities were 27% off, which misses. On metals the outcome was right for 42 of 43 molecules that react on heating, and 18 of 27 that leave whole, which misses. Another 5 of its slowest cases hadn't ended. No rate was checked for a precursor of Mo, Ru or Hf, on a native oxide, or for any precursor on a layer. The SiO₂ slab isn't in its lowest form. The values here count from the slab as it was prepared, unless they say otherwise.", "definitions": "Energies are electronic ones, in eV, with no zero-point term. A binding energy, a top and a reaction energy count from the surface and the molecule apart, and are negative where they lie lower. A reaction's top is its highest saddle, or what stands in for one, and its products may lie higher still. Its barrier is that top above the whole molecule's bound state, as it's given. No barrier was searched between that state and the gas or a path's start, so the desorption barrier is taken as the binding's size. A reaction's values are those of the site where its path was followed, and its product may lie lower at another. A table of the fastest reaction's rates takes each method's own fastest at each temperature. A star marks what is bound to the surface, and ·H a molecule or ligand that has taken up a hydrogen.", "rates": {"about": "Rates are by transition-state theory, from each named method's energies on r²SCAN+rVV10's structures, with a value for each temperature. The spread is the range of the methods' logarithms. rev-vdW-DF2 and optB88-vdW are close kin, so their agreement shows little. Gases are ideal, with their translation, rigid rotation, symmetry number and spin. Calculated vibrations are r²SCAN+rVV10's harmonic ones, of the whole molecule and of the surface's light atoms that it engages. A small imaginary one counts as real, and any under 50 cm⁻¹ is raised to that. Estimated vibrations come from a rule of ours, which turns a gas's rigid motions into soft vibrations and is fitted to calculated ones, so their prefactors are only typical ones. On 919 calculated states, most of them outside that fit, it misses the free energy's thermal part by 12% on average (about 13-fold in a rate at 280 °C), and by far more with bulky ligands, so it's shifted to match a like calculated state where there is one. Where H₂ meets a precursor's fragment, the estimate for a top or an added product is instead the median of the like calculated ones, which misses those by 7% on average. Every site is taken to cover 0.2 nm², to match the calculated one, to ignore its neighbours and to trap each molecule that strikes it while it's empty. Desorption follows from that by detailed balance. “At once” marks a constant over kT/h, about 10¹³ s⁻¹, where this theory fails and no spread is given. A reaction's rate is how fast an unreacted site is converted for good, if that were its only reaction. A product can fall back until its by-product leaves, or until a further step uses it up, which is assumed to take a second. Only the time that a site spends unreacted is counted, unless a reaction's note says otherwise, so a rate can exceed that step's. A reaction with no barrier, whose product lies below the bound molecule, is taken straight from the gas, with no wait as that molecule, so its rate is an upper limit. The rate includes the wait for a molecule, so it can't exceed the collisions, and methods that all reach that limit may still differ on the barrier. Tunnelling, other conformers and a weakly bound molecule's free gliding are left out, so the spread isn't the whole error. These are single steps on an ideal face, and not rates of growth.", "celsius": [150, 250, 350], "pressures_Pa": {"co-reactant": 100}}, "surfaces": {"oxidised Ru": {"is": "a disordered RuO₂ layer on Ru(0001), with 3.8 OH per nm² (a model of ruthenium's native oxide)", "note": "This is one patch of 1.6 nm², whose sites differ from each other and from other patches', and it has many forms of much the same energy. Its thickness and oxygen content were set, and not calculated. In r²SCAN+rVV10 some of its Ru have weak moments, which weren't checked against a measurement.", "work_function_eV": {"r²SCAN+rVV10": 5.54}}, "SiO₂": {"is": "amorphous SiO₂ with 4.1 OH per nm²", "note": "This is one patch of 1.5 nm² of one glass, whose sites differ from each other and from other patches'. It has strained small rings, and hollows about 5 Å deep.", "slab's_band_edges_from_the_vacuum_eV": {"r²SCAN+rVV10": {"highest_filled": -8.15, "lowest_empty": -1.93}, "HSE06-D3(BJ)": {"highest_filled": -9.09, "lowest_empty": -1.75}}}}, "precursor_on_the_clean_surfaces": {"oxidised Ru": {"cell": "1.57 nm², 132 atoms before the gas, 1×1 k-points and 540 eV", "doubts": ["Some of these results are doubtful; see the notes after them."], "whole_molecule": {"held_by": "its charge, as an ion, with no bond or hydrogen bond, going by distances", "shortest_distances_Å": {"its Co to the face's O": 2.28}, "its_most_stretched_bond": "Co–C, by 4%", "bader_charge_of_the_bound_molecule_e": 0.81, "binding_energy_eV": {"r²SCAN+rVV10": -1.04, "rev-vdW-DF2": -0.54, "optB88-vdW": -0.87, "spread": "0.50 eV (48%)"}, "vibrations": "calculated", "desorption": {"log10_prefactor_per_second_at_250_C": 17.8, "log10_rate_constant_per_second": {"r²SCAN+rVV10": [6.7, 8.8, 10.2], "rev-vdW-DF2": [12.6, "at once", "at once"], "optB88-vdW": [8.7, 10.4, 11.6], "spread": [5.9, null, null]}}}, "fastest_reaction_by_r²SCAN+rVV10_at_250_C": {"equation": "CoCp(CO)₂ → CoC₇H₅O₂*, with new covalent bonds (one of its paths)", "doubts": ["Some of these results are doubtful; see the notes after them."], "sort": "a reaction in which the face's O–H bond parts", "bader_charge_of_the_gas's_atoms_at_its_end_e": 1.15, "reaction_energy_eV": {"r²SCAN+rVV10": -2.13, "rev-vdW-DF2": -1.73, "optB88-vdW": -1.93, "spread": "0.40 eV (19%)"}, "vibrations": "calculated", "notes_on_the_results": {"doubts": ["No barrier was found on the path to its product, so its rate is an upper limit."]}}, "other_reactions": [{"equation": "CoCp(CO)₂ → CoC₇H₅O₂*, with new covalent bonds (one of its paths)", "no_result": "DFT followed it, but its top, its product or its rate was unsound, so its values are left out. As calculated it wasn't clearly faster than those that are given, though it might be."}, {"equation": "O–H* + CoCp(CO)₂ → O–Co(CO)₂* + CpH, with further changes of bonds", "doubts": ["Some of these results are doubtful; see the notes after them."], "notes_on_the_results": {"doubts": ["Its path passes through a minimum at -2.29 eV in r²SCAN+rVV10, and its rate includes the wait there, with another state's vibrations standing in for that minimum's.", "Bonds other than its own changed too, and the energies include that."]}}, {"equation": "CoCp(CO)₂ → Co(C₅H₅)(CO)* + CO*", "doubts": ["Some of these results are doubtful; see the notes after them."], "r²SCAN+rVV10": {"reaction_energy_eV": -1.36}, "notes_on_the_results": {"doubts": ["At 250 °C its product mostly falls back.", "Another proposed path, which might be lower, came to nothing in DFT."]}}, {"equation": "CoCp(CO)₂ → Co(C₅H₅)(CO)* + CO, with further changes of bonds", "r²SCAN+rVV10": {"top_eV": -0.45}, "notes_on_the_results": {"doubts": ["Bonds other than its own changed too, and the energies include that.", "A path with a saddle 0.16 eV lower was passed over, for its poorer product or its other stages."]}}], "notes_on_the_results": {"doubts": ["The bound molecule is an ion, with a Bader charge of +0.8 e and no bond to the face. Its periodic images repel it, so a lone one would bind more strongly."]}}, "SiO₂": {"cell": "1.45 nm², 101 atoms before the gas, 1×1 k-points and 540 eV", "whole_molecule": {"held_by": "1 hydrogen bond between its O and the face's H", "shortest_distances_Å": {"its O to the face's H": 2.02}, "bader_charge_of_the_bound_molecule_e": 0.07, "binding_energy_eV": {"r²SCAN+rVV10": -0.98, "rev-vdW-DF2": -0.83, "optB88-vdW": -1.13, "HSE06-D3(BJ)": -0.95, "ωB97M-V": -1.0, "spread": "0.30 eV (31%)"}, "vibrations": "calculated", "desorption": {"log10_prefactor_per_second_at_250_C": 17.5, "log10_rate_constant_per_second": {"r²SCAN+rVV10": [7.2, 9.2, 10.5], "rev-vdW-DF2": [9.1, 10.7, 11.8], "optB88-vdW": [5.5, 7.8, 9.3], "HSE06-D3(BJ)": [7.6, 9.5, 10.8], "ωB97M-V": [7.0, 9.1, 10.4], "spread": [3.6, 2.9, 2.5]}}}, "fastest_reaction_by_r²SCAN+rVV10_at_250_C": {"equation": "O–H* + CoCp(CO)₂ → O–Co(CO)₂* + CpH", "doubts": ["Some of these results are doubtful; see the notes after them."], "sort": "exchange of its C₅H₅ with the face's O–H", "lengths_at_its_top_Å": {"O–H, parting": 3.62, "H–C, forming": 1.1, "Co–O, forming": 2.19}, "barrier_eV": {"rev-vdW-DF2": 1.98, "optB88-vdW": 1.92, "HSE06-D3(BJ)": 1.99, "ωB97M-V": 2.04}, "top_eV": {"rev-vdW-DF2": 1.16, "optB88-vdW": 0.8, "HSE06-D3(BJ)": 1.05, "ωB97M-V": 1.05}, "vibrations": "calculated", "log10_prefactor_per_second_at_250_C": 13.1, "notes_on_the_results": {"doubts": ["Another proposed path, which might be lower, came to nothing in DFT."]}}, "other_reactions": [{"equation": "CoCp(CO)₂ → Co(C₅H₅)(CO)* + CO", "r²SCAN+rVV10": {"top_eV": 1.26}}]}}, "co_reactant_on_the_clean_surface": {"oxidised Ru": {"cell": "1.57 nm², 132 atoms before the gas, 1×1 k-points and 540 eV", "whole_molecule": {"held_by": "no bond or hydrogen bond, going by distances", "shortest_distances_Å": {"its H to the face's Ru": 1.98}, "its_most_stretched_bond": "H–H, by 6%", "bader_charge_of_the_bound_molecule_e": 0.08, "binding_energy_eV": {"r²SCAN+rVV10": -0.27, "rev-vdW-DF2": -0.15, "optB88-vdW": -0.15, "spread": "0.12 eV (44%)"}, "vibrations": "calculated", "desorption": {"log10_rate_constant_per_second": {"r²SCAN+rVV10": ["at once", "at once", "at once"], "rev-vdW-DF2": ["at once", "at once", "at once"], "optB88-vdW": ["at once", "at once", "at once"]}}}, "fastest_reaction_by_r²SCAN+rVV10_at_250_C": {"equation": "OH* + H₂ → H* + H₂O", "sort": "condensation of its H–H with the face's O–H group", "lengths_at_its_top_Å": {"H–H, parting": 0.86, "H–O, forming": 1.56, "Ru–H, forming": 1.87}, "barrier_eV": {"r²SCAN+rVV10": 0.54, "rev-vdW-DF2": 0.55, "optB88-vdW": 0.61, "spread": "0.07 eV (13%)"}, "top_eV": {"r²SCAN+rVV10": 0.27, "rev-vdW-DF2": 0.4, "optB88-vdW": 0.46, "spread": "0.19 eV (70%)"}, "reaction_energy_with_the_by_product_in_the_gas_eV": {"r²SCAN+rVV10": 0.39, "rev-vdW-DF2": 0.43, "optB88-vdW": 0.5, "spread": "0.11 eV (28%)"}, "desorption_barrier_of_the_by_product_eV": {"r²SCAN+rVV10": 1.27, "rev-vdW-DF2": 1.13, "optB88-vdW": 1.16, "spread": "0.14 eV (11%)"}, "vibrations": "calculated", "log10_prefactor_per_second_at_250_C": 12.2}, "log10_rate_of_the_fastest_reaction_per_site_per_second": {"r²SCAN+rVV10": [-0.8, 0.0, 0.5], "rev-vdW-DF2": [-2.4, -1.3, -0.6], "optB88-vdW": [-3.0, -1.8, -1.0], "spread": [2.2, 1.8, 1.5]}, "other_reactions": [{"equation": "H₂ → H* + H*", "r²SCAN+rVV10": {"top_eV": -0.2, "reaction_energy_eV": -0.72}, "notes_on_the_results": {"doubts": ["At 250 °C its product mostly falls back."]}}]}}, "co_reactant_on_what_the_precursor_leaves_at_250_C": {"oxidised Ru": {"the_fragment": "It's the product of CoCp(CO)₂ → CoC₇H₅O₂*, with new covalent bonds. The fragment is taken as given. By r²SCAN+rVV10 at 250 °C and 10 Pa it forms at 10^3.9 s⁻¹ for each site. An atom that is called the face's may be the fragment's.", "cell": "1.57 nm², 147 atoms before the gas, 1×1 k-points and 540 eV", "whole_molecule": {"held_by": "no bond or hydrogen bond, going by distances", "shortest_distances_Å": {"its H to the face's Ru": 1.99}, "its_most_stretched_bond": "H–H, by 6%", "bader_charge_of_the_bound_molecule_e": 0.05, "binding_energy_eV": {"r²SCAN+rVV10": -0.2, "rev-vdW-DF2": -0.1, "optB88-vdW": -0.11, "spread": "0.10 eV (50%)"}, "vibrations": "calculated", "desorption": {"log10_rate_constant_per_second": {"r²SCAN+rVV10": ["at once", "at once", "at once"], "rev-vdW-DF2": ["at once", "at once", "at once"], "optB88-vdW": ["at once", "at once", "at once"]}}}, "fastest_reaction_by_r²SCAN+rVV10_at_250_C": {"doubts": ["Some of these results are doubtful; see the notes after them."], "sort": "scission of its H–H bond across the fragment's bond to the face", "lengths_at_its_top_Å": {"H–H, parting": 0.99, "H–O, forming": 1.3, "Co–H, forming": 1.58}, "bader_charge_of_the_gas's_atoms_at_its_end_e": 0.46, "barrier_eV": {"r²SCAN+rVV10": 0.87, "rev-vdW-DF2": 1.05, "optB88-vdW": 1.08, "spread": "0.21 eV (24%)"}, "top_eV": {"r²SCAN+rVV10": 0.67, "rev-vdW-DF2": 0.95, "optB88-vdW": 0.98, "spread": "0.31 eV (46%)"}, "vibrations": "calculated", "log10_prefactor_per_second_at_250_C": 12.6, "notes_on_the_results": {"doubts": ["By r²SCAN+rVV10 at 250 °C its product mostly falls back, so its rate rests on the assumed further step, and would be higher if that is quicker.", "Bonds other than its own changed too, and the energies include that."]}}, "other_reactions": [{"r²SCAN+rVV10": {"top_eV": 1.71}}, {"doubts": ["Some of these results are doubtful; see the notes after them."], "r²SCAN+rVV10": {"top_eV": 1.77}, "notes_on_the_results": {"doubts": ["Another proposed path, which might be lower, came to nothing in DFT.", "Bonds other than its own changed too, and the energies include that."]}}]}, "SiO₂": {"the_fragment": "It's the product of O–H* + CoCp(CO)₂ → O–Co(CO)₂* + CpH. The fragment is taken as given. That first reaction has doubts of its own. An atom that is called the face's may be the fragment's.", "cell": "1.45 nm², 105 atoms before the gas, 1×1 k-points and 540 eV", "whole_molecule": {"held_by": "no bond or hydrogen bond, going by distances", "shortest_distances_Å": {"its H to the face's O": 2.82}, "bader_charge_of_the_bound_molecule_e": 0.0, "binding_energy_eV": {"r²SCAN+rVV10": -0.04, "rev-vdW-DF2": -0.03, "optB88-vdW": -0.05, "HSE06-D3(BJ)": -0.05, "ωB97M-V": -0.04, "spread": "0.02 eV"}, "vibrations": "calculated", "desorption": {"log10_prefactor_per_second_at_250_C": 11.8, "log10_rate_constant_per_second": {"r²SCAN+rVV10": [12.4, 12.3, 12.2], "rev-vdW-DF2": [12.5, 12.4, 12.3], "optB88-vdW": [12.3, 12.2, 12.1], "HSE06-D3(BJ)": [12.3, 12.2, 12.1], "ωB97M-V": [12.4, 12.3, 12.2], "spread": [0.2, 0.2, 0.2]}}}, "fastest_reaction_by_r²SCAN+rVV10_at_250_C": {"equation": "Co(CO)₂* + H₂ → Co(CO)(H₂)* + CO", "doubts": ["Some of these results are doubtful; see the notes after them."], "sort": "displacement of the fragment's CO", "the_same_with_the_product_settled_to_a_lower_form_which_the_rates_do_not_use_eV": {"r²SCAN+rVV10": 0.97, "rev-vdW-DF2": 1.66, "optB88-vdW": 1.59, "HSE06-D3(BJ)": 0.47, "ωB97M-V": 0.23, "spread": "1.43 eV (147%)"}, "vibrations": "calculated", "notes_on_the_results": {"doubts": ["Its energy rises all the way to its products, with no transition state.", "Another proposed path, which might be lower, came to nothing in DFT."]}}, "other_reactions": [{"equation": "Co(CO)₂* + H₂ → CoH(CO)₂* + H*, with that H on an atom that held the fragment", "r²SCAN+rVV10": {"top_eV": 0.74}, "notes_on_the_results": {"doubts": ["At 250 °C its product mostly falls back.", "A path with a saddle 0.14 eV lower was passed over, for its poorer product or its other stages."]}}]}}, "run_times": {"about": "Measured hours of all the calculations that this pair draws on, most of which other records share. A card is a GPU.", "programs": ["dft", "dft", "PET-MAD-S 1.6.0", "PET-OMat-S 1.0.0", "dft-python", "dft-python", "simple-dftd3 1.7"], "r²SCAN+rVV10": {"core_hours": 5379.5, "card_hours": 0.76}, "rev-vdW-DF2": {"core_hours": 160.6}, "optB88-vdW": {"core_hours": 229.53}, "HSE06-D3(BJ)": {"core_hours": 52.11, "card_hours": 0.04}, "ωB97M-V": {"core_hours": 272.55, "card_hours": 0.1}, "searches, and other runs": {"core_hours": 1553.94, "card_hours": 0.18}}}